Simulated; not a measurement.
{"formula": "NbSi2", "space_group": "P6_222", "property": "dilute substitutional solute", "of": {"solute": "Ga"}, "method": {"name": "r²SCAN supercell, relaxed in a fixed cell and corrected for its strain", "program": "dft", "known_error": "In pure non-magnetic metals, plain r²SCAN missed 22 measured heats of solution by 0.13 eV on average and up to 0.5, 32 changes of volume by 0.6 Å³ and up to 3.8, with transition metals' the worst, and 18 bindings with a vacancy by 0.07 eV and up to 0.2, and all three heats at saturation were 0.3 to 0.7 eV too high; no compound was checked."}, "notes": ["One atom of Ga took the place of one of Si or Nb in a supercell of 72 atoms that repeats every 9.6 Å, and the atoms were relaxed in the fixed cell. Each of two unlike sites was calculated."], "values": {"replaces": "Si", "heat_of_solution_from_its_element_eV": 0.06, "chemical_potential_of_the_replaced_atom_for_that_heat_from_its_element_eV": -0.3, "heat_of_solution_at_saturation_eV": 0.2, "change_of_volume_Å3_per_solute_atom": 2.8, "strongest_binding_with_a_neighbouring_vacancy_that_is_not_rare_at_that_chemical_potential_eV": -0.06, "that_vacancy_is_of": "Si"}, "structure": {"cell": {"a": 4.796, "c": 6.579}, "sites": [["Nb", "3c", 0.5, 0, 0], ["Si", "6i", 0.1584, 0.3168, 0]], "relaxed_in": "r²SCAN", "starting_structure": "a measured one from the Crystallography Open Database"}, "ground_state": {"method": "r²SCAN", "program": "dft", "energy_above_hull_meV_per_atom": 0, "magnetic_order": "none"}, "notes_on_the_results": {"notes": ["Its heat of solution on Si is 0.06 eV, counted from α-Ga (space group Cmce). That is for the growth of the host that favours the solute most, with a chemical potential, counted from the element at 0 K, of −0.30 eV for Si, in equilibrium with solid Nb₅Si₃ from the Materials Project. The heat would be 2.97 eV on Nb, in the growth that favours each. So those differences needn't be site preferences. The Ga prefers the site of Si to that of Nb by 3.52 eV where the host is grown poorest in Si, and the site of Si to that of Nb by 2.61 eV where it is poorest in Nb. At saturation the heat on Si is 0.20 eV, with chemical potentials, counted from the elements at 0 K, of −0.14 eV for Ga and −0.30 eV for Si, in equilibrium with solid NbGaSi from Alexandria. That heat depends on how stable solid NbGaSi really is, for which only a predicted structure was used. The higher the heat at saturation, the less dissolves.", "With the Ga on Si, relaxing moves the nearest atoms: 5 Si by under 0.01 Å on average; 5 Nb by 0.04 Å outwards on average. The Ga ends 0.05 Å off the site, and as nearest neighbours has 5 Si at 2.58 to 2.80 Å and 5 Nb at 2.65 to 2.83 Å. By the cell's stress and the host's bulk modulus, each atom of Ga would swell the crystal by 2.8 Å³, or 19% of a mean atom's volume. This state has no moments, and no run started with one on the solute.", "On Nb the Ga would change the volume by +1.3 Å³, and has 10 Si at 2.64 to 2.94 Å.", "Its binding energy with a vacancy of Si at 2.63 Å is −0.06 eV, so they repel. There the Ga, which is on Si, moves 0.02 Å towards the empty site. With other neighbours it is 0.12 eV for Nb at 2.61 Å, 0.12 eV for Nb at 2.73 Å, 0.09 eV for Nb at 2.84 Å and −0.07 eV for Si at 2.56 Å, and no more for the rest. Each is counted from the solute and the vacancy in cells of their own, with every cell corrected for its strain. A lone vacancy takes 2.16 eV on Si and 3.06 eV on Nb, in the growth for which the heat of solution is given. A kind that takes over 0.3 eV more than the cheapest is rare, and its binding doesn't count.", "No site between the atoms was calculated. Each cell was relaxed again after the Ga, or a lone vacancy's neighbour, had been pushed 0.3 Å off its place, so that no symmetry could hold it. That gained no more than 0.02 eV. A lower form may still have been missed. Zero-point motion and the entropy of vibrations are left out."]}, "run_times": {"this_property": ["Choice of a supercell: 3 s on 16 vCPUs (AMD EPYC).", "r²SCAN single point, 3 runs (9 atoms, 1,440 k-points): 15 to 34 s each on 4 vCPUs, summing to 69 s.", "r²SCAN single point, 20 runs: from 32 s (72 atoms, 18 k-points, spin-polarised) to 4.8 min (71 atoms, 180 k-points) on 16 vCPUs (AMD EPYC), summing to 37 min.", "r²SCAN relaxation in a fixed cell, 30 runs (18 k-points): from 23 s (71 atoms, 5 steps) to 77 s (71 atoms, 6 steps) on 16 vCPUs, summing to 23 min.", "Together these used 16 vCPU-hours.", "Its runs, timed or not, include those on the perfect crystal, but not any shared ones behind its elements' energies and its competing phases."]}}